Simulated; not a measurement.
{"formula": "La2CoAuN", "space_group": "P4/mmm", "property": "magnetic ordering temperature, exchange couplings and magnons", "method": {"name": "r²SCAN linear response, with a classical Monte Carlo", "program": "The DFT code and UppASD 6.0.2"}, "notes": ["The spins are turned slightly, with all the electrons free to relax, and the energy is mapped on E = −Σ J e·e over pairs of unit vectors, so a positive J favours parallel spins.", "The Curie–Weiss temperature is much rougher than an ordering temperature, and can have the wrong sign where couplings compete.", "A coupling's neighbours are the number of such pairs that an atom of its first site has, on average.", "The values leave out spin–orbit coupling.", "The remaining notes are on the crystal's structure and ground state.", "r²SCAN can give a metal moments that are too large, or that the real one lacks, and can choose the wrong order.", "r²SCAN puts the magnetic metals Cr, Fe and Co too low in energy beside many of their compounds, so this crystal's energy above the hull may be too high."], "caution": "Some of these results are doubtful; see the notes after them.", "structure": {"cell": {"a": 5.272, "c": 3.682}, "sites": [["La", "2e", 0, 0.5, 0.5], ["Co", "1a", 0, 0, 0], ["Au", "1c", 0.5, 0.5, 0], ["N", "1b", 0, 0, 0.5]], "relaxed_in": "r²SCAN", "starting_structure": "a calculated one from the Alexandria database"}, "values": {"neel_temperature_K": 378, "mean_field_temperature_K": 769, "curie_weiss_temperature_K": 381, "model_keeps_the_order": true, "magnon_bandwidth_meV": 603, "fastest_magnon_speed_km_per_s": 61, "mean_spins_with_what_they_induce_μB": {"Co": 1.39}, "chief_couplings": [{"pair": "Co–Co", "distance_Å": 3.68, "neighbours": 2, "spins": "parallel", "J_meV": 92.4}, {"pair": "Co–Co", "distance_Å": 5.27, "neighbours": 2, "spins": "parallel", "J_meV": -3.2}, {"pair": "Co–Co", "distance_Å": 5.27, "neighbours": 2, "spins": "opposed", "J_meV": 0.5}, {"pair": "Co–Co", "distance_Å": 6.43, "neighbours": 4, "spins": "opposed", "J_meV": -1.6}, {"pair": "Co–Co", "distance_Å": 6.43, "neighbours": 4, "spins": "parallel", "J_meV": 0.3}, {"pair": "Co–Co", "distance_Å": 7.36, "neighbours": 2, "spins": "parallel", "J_meV": -16.1}, {"pair": "Co–Co", "distance_Å": 7.46, "neighbours": 4, "spins": "opposed", "J_meV": -10.1}]}, "ground_state": {"method": "r²SCAN", "program": "dft", "energy_above_hull_meV_per_atom": 109, "magnetic_order": "antiferromagnetic"}, "notes_on_the_results": {"notes": ["In this calculation it is a metal. The moments on La (0.16 μB) and N (0.15 μB) count as induced, and not as spins. Induced moments are by Hirshfeld's partitioning.", "All of one atom's couplings add up to: Co +194 meV. In such a sum each counts as positive where it favours this order. The model fades them out between 12 and 24 Å, and each sum is of the faded ones, though the chief couplings are given whole. Pairs that the crystal's symmetry relates have different couplings in this order, which no Heisenberg model on a rigid lattice would give. The couplings are therefore averaged, and then add up to: Co +199 meV. In the model, parallel spins lie 50 meV per spin above this order, with the structure held.", "In the model this order is stable against every small turn, so no spiral, canting or other order lies lower. That is for the averaged couplings. With those that were calculated, a small turn lowers this order's energy. But the DFT code, with all the couplings that its k-mesh gives and none faded out, warned that the order is unstable. So it is doubtful that the order holds, though the model keeps it.", "The magnons are from linear spin-wave theory without anisotropy. The long waves' speed in the slowest direction couldn't be settled. The higher magnons would be broadened by the electrons' spin flips.", "The response is on a k-mesh of 512 points, with a smearing of 0.1 eV.", "A metal's distant couplings converge slowly. In our test on 142 metals of up to 16 atoms, by the force theorem, a k-mesh 1.5 times as fine, with the couplings faded out by 36 Å, changed the mean-field temperature by a median 1%. It changed those stiffnesses and magnon speeds that we would give as values by a median 3%, and one in ten by over 14%, and it reversed the order's stability against small turns in 9 of the metals."]}, "run_times": {"this_property": ["r²SCAN single point (10 atoms, 72 k-points, spin-polarised, light settings): 26 s on 4 vCPUs (Intel Xeon).", "r²SCAN single point with exchange couplings (10 atoms, 512 k-points, spin-polarised): 11 min on 8 vCPUs (Intel Xeon).", "UppASD, classical Heisenberg Monte Carlo temperature scan with the model's ground state and spin waves (2 spins and 568 couplings per cell, supercells of some thousands of spins): 4.4 min on 2 vCPUs (AMD EPYC).", "Together these used 1.7 vCPU-hours."]}}